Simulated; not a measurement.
{"formula": "GdSi2", "space_group": "P6/mmm", "property": "optical response and colour of a metal", "method": {"name": "r²SCAN", "program": "dft", "known_error": "In our tests on 21 metals, its reflectance near 633 nm missed the measured one by 4 percentage points in the median, but by 19 to 28 in copper, TiN and AuAl₂, and in an earlier test by 38 in VN."}, "notes": ["The spectrum is that of independent particles, without local fields or spin–orbit coupling. The free electrons' damping isn't calculated, but taken as 0.1 eV. The transitions between bands are smeared by 0.1 eV, and their lifetimes, which would smooth peaks and dips, are left out.", "A reflectance is a flat surface's at normal incidence, and the colour is that of its mirror reflection in daylight. They and ε are means over polarisations. The film is free-standing and has that mean ε, and the sunlight is AM1.5G. The sphere is far smaller than the wavelength, and a value for a range is a mean over photon energy.", "These are the figures of the magnetic order that is given, and can change much with that order. The plasma energy and colour can be far off if the moments are false. r²SCAN misplaces the f levels of Gd, so the transitions from or to them are unreliable.", "The lowest plasmon is taken as the first energy at which ε₁ rises through zero with an ε₂ under 2, or under 5 if that zero is sharp. The strongest peak of energy loss can lie far higher. Over 8 eV ε₁ often grazes zero, so the plasmon can be many eV wide, and another zero could have counted. Its energy hasn't been tested against measurement.", "The remaining notes are on the crystal's structure and ground state.", "r²SCAN can choose the wrong magnetic order in a metal."], "values": {"unscreened_plasma_energy_of_free_electrons_eV": 4.84, "least_unscreened_plasma_energy_over_polarisations_eV": 3.46, "polarisation_of_plasmon_and_onset": "across c", "lowest_plasmon_eV": 15.66, "interband_onset_eV": null, "reflectance_percent": {"450 nm": 60, "550 nm": 63, "633 nm": 64, "650 nm": 65}, "permittivity_at_633_nm": {"ε1": -9.2, "ε2": 21}, "interband_ε2": {"0.5 eV": 86, "0.75 eV": 100, "1 eV": 46, "1.25 eV": 43, "1.5 eV": 36, "2 eV": 21, "3 eV": 11, "5 eV": 8.7}, "plasmonic_quality_−ε1/ε2_at_633_nm": 0.43, "colour_CIELAB": {"L*": 84, "a*": 1, "b*": 3, "C*": 3}, "sunlight_absorbed_by_an_opaque_piece_percent": 33, "daylight_through_a_10_nm_film_percent": 22, "width_of_hyperbolic_range_eV": 0.0, "absorption_of_a_small_sphere_in_water_um2_per_um3": {"400 to 700 nm": 14, "700 to 1350 nm": 3.8}, "mean_interband_ε2_from_800_to_2500_nm": 60}, "structure": {"cell": {"a": 4.061, "c": 4.058}, "sites": [["Gd", "1a", 0, 0, 0], ["Si", "2d", "1/3", "2/3", 0.5]], "relaxed_in": "r²SCAN", "starting_structure": "a calculated one from the Materials Project"}, "ground_state": {"method": "r²SCAN", "program": "dft", "energy_above_hull_meV_per_atom": 46, "magnetic_order": "antiferromagnetic"}, "notes_on_the_results": {"notes": ["The free electrons' plasma energy is 4.84 eV (5.4 across c and 3.5 along c). The plasmon is given for light polarised across c, where the crystal conducts best. With the transitions between bands, the lowest plasmon lies at 15.66 eV, where that polarisation's ε₁ rises through zero and ε₂, with the free electrons' part, is 0.22.", "Up to 8 eV, the mean ε₂ of the transitions between bands has a local peak of 106 at 0.6 eV. For light polarised across c, the ε₂ of the transitions between bands is already over 1 at 0.3 eV, the lowest energy that is looked at, so no onset is given. A clear window, in which it stays under 1 just above the plasmon, is looked for only where the plasmon lies under 5 eV.", "At 633 nm, by axis, ε is −16 + 22i across c and 4.2 + 19i along c. Depending on the polarisation, it reflects 71% across c and 50% along c, a contrast of 21 points.", "The absorption of a small sphere of it in water has no strong, clear peak between 0.5 and 5 eV, but rises to 60 μm² per μm³ by 5 eV. The sphere's plasmon needs ε₁ near −3.5 and a small ε₂.", "From 2.40 eV to 4.30 eV, ε₁ is negative for one polarisation and positive for another, and that is the widest of several such stretches. But to count as hyperbolic it has to be larger in size than ε₂ in both, and no such range is 0.05 eV wide. Within that stretch it comes nearest at 2.72 eV, where ε is −12 + 13i across c and 3.9 + 13i along c.", "The remaining notes are on the crystal's structure and ground state.", "Another structure of this formula, one from the Materials Project in space group I4_1/amd, lies 5 meV per atom below the crystal."]}, "run_times": {"this_property": ["r²SCAN single point with independent-particle optics (6 atoms, 864 k-points, 88 bands, k·p interpolation between the k-points, spin-polarised): 1.7 min on 4 vCPUs (AMD EPYC)."]}}